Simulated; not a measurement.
{"formula": "InAl2Sb3", "space_group": "Cc", "property": "point defect", "of": {"defect": "interstitial Sb"}, "method": {"name": "r²SCAN+rVV10 supercell at one k-point, searched from several starting structures in PBEsol, corrected for its size, and set against HSE06's band edges", "program": "VASP 6.6.1, with our DFT code for the band edges and the permittivity, and pydefect 0.10.1 for the correction", "known_error": "This sort of defect wasn't checked systematically, but donors' levels deeper than 0.1 eV were 0.4 eV from measured ones on average, and anion vacancies' 0.6 eV; formation energies were 0.5 eV off for Schottky and Frenkel pairs, nearly all in halides, and a like calculation of neutral oxygen vacancies was 0.8 eV off."}, "notes": ["Charges from +3 to −3 were calculated, in a supercell of 48 atoms whose images lie 11.7 Å apart. There, at one mean-value k-point, away from Γ, VASP relaxed 23 defect structures with PBEsol, and then, with r²SCAN+rVV10, the best at each charge that the defect held. A relaxation stops, often at its first step in the second functional, once it is predicted to gain under 4 meV more in the first or 8 meV in the second, and that gain is counted. One that runs out of steps may have up to 50 meV left. The size correction (after Kumagai and Oba) uses a static permittivity of 12.8 to 12.9 by axis.", "The remaining notes are on the crystal's structure and ground state.", "The gap in r²SCAN+rVV10 is typically 20 to 30% too narrow, by our tests.", "With spin–orbit coupling a gap in r²SCAN+rVV10 is usually too narrow, so it needn't be nearer the real one than the gap without."], "values": {"host_band_gap_eV": 1.62, "stable_charges": [3, 2, 1, 0, -1], "further_charges_may_be_stable": true, "transition_levels": [{"charges": "+3/+2", "above_valence_band_eV": 0.23, "below_conduction_band_eV": 1.39}, {"charges": "+2/+1", "above_valence_band_eV": 0.3, "below_conduction_band_eV": 1.32}, {"charges": "+1/0", "above_valence_band_eV": 0.31, "below_conduction_band_eV": 1.3}, {"charges": "0/-1", "above_valence_band_eV": 0.68, "below_conduction_band_eV": 0.94}], "formation_energy_with_fermi_level_at_valence_band_top_eV": {"+3": 2.47, "+2": 2.7, "+1": 3.0, "0": 3.31, "-1": 3.99, "-2": 6.08, "-3": 8.16}, "formation_energy_with_fermi_level_in_mid_gap_eV": 3.18, "growth_for_these_energies": {"favours_the_defect": "most", "chemical_potentials_from_elements_at_0_K_eV": {"Sb": 0.0}, "in_equilibrium_with": ["elemental Sb"]}, "opposite_growth": {"chemical_potentials_from_elements_at_0_K_eV": {"Sb": -0.41}, "in_equilibrium_with": ["elemental In", "solid AlSb from the Materials Project", "solid InAlSb₂ from Alexandria"], "adds_to_formation_energy_eV": 0.41}, "unpaired_electrons": {"+3": 0, "+2": 1, "+1": 0, "0": 1, "-1": 0}, "capture_of_a_carrier": {"charge_before": 0, "captures": "electron", "zero_phonon_line_eV": 0.94, "relaxation_energy_eV": 0.13, "mean_phonon_energy_meV": 23, "huang_rhys_factor": 5.5, "classical_barrier_to_nonradiative_capture_eV": 1.28, "emission_peak_if_radiative_eV": 0.81, "emission_width_at_300_K_eV": 0.2}}, "structure": {"cell": {"a": 7.675, "b": 13.308, "c": 7.675, "beta": 109.31}, "sites": [["In", "4a", 0, 0.0856, 0], ["Al", "4a", 0.0003, 0.253, 0.5006], ["Al", "4a", 0.0006, 0.4171, 1.0001], ["Sb", "4a", 0.1111, 0.4177, 0.3686], ["Sb", "4a", 0.1311, 0.2583, 0.8701], ["Sb", "4a", 0.1344, 0.0909, 0.3869]], "relaxed_in": "r²SCAN+rVV10", "starting_structure": "a calculated one from the Alexandria database"}, "ground_state": {"method": "r²SCAN+rVV10", "program": "our DFT code", "energy_above_hull_meV_per_atom": 1, "magnetic_order": "none"}, "notes_on_the_results": {"notes": ["Aligned by the mean electrostatic potential, HSE06's valence-band top lies 0.18 eV below r²SCAN+rVV10's, and its conduction-band bottom 0.12 eV above r²SCAN+rVV10's, whose gap is 1.32 eV with the supercell's settings. These values leave out spin–orbit coupling, which narrows the ground state's gap by 0.21 eV. Unless it is said below, a deep level stays put while those edges move, so its depth changes by that edge's shift.", "At a charge of −1, it has 1 In at 2.70 Å, 2 Al at 2.76 to 2.91 Å and 1 Sb at 2.84 Å, and one Sb atom has moved 1.4 Å away from it. At a charge of 0, with one unpaired electron and 55% of the atoms' spin on two Sb, it has 1 In at 2.73 Å, 1 Sb at 2.79 Å and 2 Al at 2.83 to 2.97 Å, and one Sb atom has moved 1.4 Å away from it. At a charge of +1, it has 2 Al at 2.67 to 2.78 Å, 3 Sb at 2.88 to 2.96 Å and 1 In at 3.00 Å. At a charge of +2, with one unpaired electron and 46% of the atoms' spin on one Sb, it has 3 Al at 2.89 Å, 1 In at 3.02 Å and 6 Sb at 3.04 to 3.35 Å. At a charge of +3, it has 3 Al at 2.96 Å, 1 In at 3.01 Å and 6 Sb at 3.11 to 3.22 Å.", "These energies put the crystal 1 meV per atom above its competing phases of other formulas, which is within the functional's error, so it is taken as level with them, which narrows the chemical potentials' range or fixes them.", "At a charge of 0 the defect can capture an electron from the conduction-band bottom, which frees 0.94 eV. The atoms then move, by 3.0 amu^½ Å in mass-weighted distance, and give 0.13 eV to phonons, so the emission peaks at 0.81 eV. Of that relaxation, 0.03 eV is the correction for the cell's size, mostly for the ions' polarisation beyond it. The motion and its forces are only those within the cell. By the forces that set off that motion, the phonons' mean energy is 23 meV, and so the Huang–Rhys factor is 5.5. That makes the band 0.13 eV wide at half its height in the cold, and 0.20 eV at 300 K. The two states' parabolas cross 1.3 eV up, which is the classical barrier to capture without light. Any error in HSE06's gap passes into these energies. Stiff modes rule the phonons' mean energy, so the Huang–Rhys factor is a lower bound. In our tests in GaN, this method's emission peaks were 0.15 to 0.9 eV too low.", "At a charge of −3 at least one starting structure didn't settle, or rearranged the whole cell, and is left out. That near the valence-band top, and at so high a charge, (+3/+2) and (+2/+1) may not lie in the gap at all, given the error of the correction for the cell's size. The search stops at a charge of +3, though the defect has more electrons to lose. So a level may be missing, and the formation energy too high where the Fermi level is low.", "At a charge of −2 and −3, where it isn't stable, the last carriers may be the band's own, which only so small a cell holds near the defect. The size correction reaches 1.8 eV, so the energy at a charge of +3 is less sure. The charges +2 and +1 are stable by 0.03 eV at most, which is within this method's error, so they may not all be stable. Each charge's spin was chosen at a k-point that splits degenerate levels, and in PBEsol unless another came close there, so a higher one may be the true one. Only its likeliest places were calculated, so a lower one may have been missed. Only the nearest neighbours are listed, so longer bonds may be left out."]}, "run_times": {"this_property": ["Our DFT code, r²SCAN single point, 2 runs (12 atoms): 11 s (3×3×3 k-mesh) and 29 s (5×5×5 k-mesh) on 4 vCPUs (AMD EPYC).", "Our DFT code, r²SCAN single point with band energies (12 atoms, 3×3×3 k-mesh, bands at 72 k-points): 20 s on 16 vCPUs (AMD EPYC).", "Our DFT code, r²SCAN single point with band energies, 3 runs (12 atoms): from 13 s (3×3×3 k-mesh, bands at 8 k-points) to 20 s (4×4×4 k-mesh, bands at 4 k-points) on 4 vCPUs (AMD EPYC), summing to 53 s.", "Our DFT code, HSE06 single point with band energies (12 atoms, 36 k-points, bands at 2 k-points): 2.5 min on 16 vCPUs (AMD EPYC).", "Our DFT code, r²SCAN DFPT Γ-point phonons, permittivity and Born charges with their ground state (12 atoms, 4×4×4 k-mesh, 6×6×6 k-mesh for the density and further k-points of its own for the field's response): 7.3 min on 16 vCPUs (AMD EPYC).", "pydefect, finite-size charge corrections, 29 runs: 2 to 3 s each on 4 vCPUs (AMD EPYC), summing to 62 s.", "Its runs, timed or not, include those on the perfect crystal, and any on an element, but not those behind its hull of competing phases."]}}